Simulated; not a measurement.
{"formula": "AgSnSbS4", "space_group": "Imma", "property": "lattice thermal conductivity", "of": {"temperature_K": 300}, "method": {"name": "harmonic phonons by finite displacements in r²SCAN", "program": "Our DFT code for the forces and phonopy 4.13 for the interpolation, with our own scripts for the force constants and sums", "known_error": "In our tests of r²SCAN, 11 of 136 crystals with a measured structure had an imaginary mode, and in 7 crystals whose lowest mode was at 20i to 73i cm⁻¹, VASP's lay within 9 cm⁻¹ of it."}, "notes": ["The electrons are smeared by 0.15 eV, which weakens any anomaly that comes from the Fermi surface.", "In a metal an imaginary mode can depend on the functional: in our test on a compound without moments, one of about 70i cm⁻¹ in r²SCAN was a real 75 in PBEsol.", "The k-points can move a metal's low modes far: in our tests a denser mesh raised one by half in one metal, and made a large imaginary one real in another.", "Wavevectors q are in the reciprocal axes of the conventional cell.", "The values leave out spin–orbit coupling.", "The remaining notes are on the crystal's structure and ground state.", "r²SCAN puts Cu's and Ag's filled d levels too high, so such a compound's gap is typically 0.6 to 1.1 eV too narrow, and can close."], "caution": "Some of these results are doubtful; see the notes after them.", "structure": {"cell": {"a": 7.741, "b": 7.839, "c": 11.047}, "sites": [["Ag", "4e", 0, 0.25, 0.6237], ["Sn", "4c", 0.25, 0.25, 0.25], ["Sb", "4a", 0, 0, 0], ["S", "8h", 0, 0.0237, 0.2504], ["S", "8i", 0.2458, 0.25, 0.0198]], "relaxed_in": "r²SCAN", "starting_structure": "a calculated one from the Alexandria database"}, "values": {"conductivity_W_per_m_K": null}, "ground_state": {"method": "r²SCAN", "program": "our DFT code", "energy_above_hull_meV_per_atom": 45, "magnetic_order": "none"}, "notes_on_the_results": {"notes": ["No conductivity was calculated, since the Boltzmann equation needs every phonon to be real.", "The imaginary modes weren't calculated again with more k-points, although too few can make one where the bands are steep.", "There are imaginary modes at 2 of the 5 wavevectors that were calculated. The lowest calculated mode is 66i cm⁻¹ at q = (1/2, 0, 1/2). It has 80% of its kinetic energy on S and 19% on Sb. S moves furthest. So the crystal, as calculated, would distort at 0 K, unless zero-point motion prevents it. Heat can make such a structure stable, which harmonic phonons can't show."]}, "run_times": {"this_property": ["Our DFT code, r²SCAN single point (14 atoms, 128 k-points): 28 s on 4 vCPUs (AMD EPYC).", "Our DFT code, r²SCAN single point, 64 runs: from 16 s (14 atoms, 128 k-points) to 70 s (28 atoms, 64 k-points) on 16 vCPUs (AMD EPYC), summing to 35 min.", "phonopy, phonon spectrum and thermal properties from given force constants (14 atoms): 2 s on 4 vCPUs (AMD EPYC).", "phonopy, phonon density of states from given force constants (14 atoms): 1 s on 4 vCPUs (AMD EPYC).", "Together these used 9.4 vCPU-hours."]}}